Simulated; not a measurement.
{"material": "amorphous SiO₂/largely crystalline HfO₂ with an oxide layer of 75% Sr and 25% V", "family": "dipole layers between amorphous silica and largely crystalline hafnia", "design": {"dopant": "V", "codopant": "Sr", "share": 75}, "added_cations_1e14_per_cm2": {"Sr": 5.44, "V": 1.81}, "method": "Learned potentials made this structure. NEP89 quenched the two films, and PET-MAD relaxed them, and then, with every mass set to 25 u, melted the middle of the stack at 5000 K, held it at 3200 K for 4.5 ps, cooled it to 1400 K in 9 ps and then to 100 K, and relaxed it. r²SCAN at 500 eV (PAW, Γ point, dipole correction) then relaxed it for up to 12 steps, towards 0.12 eV/Å. Atoms tagged 0 stayed where the potentials put them, and those tagged 2 moved as one body. The undoped stacks' and crystalline oxides' values were calculated beforehand in the DFT code, with the same PAW files. A threshold shift is the vacuum step of a blank, which is the same stack with a layer of HfO₂, less this stack's.", "check_against_measurements": "This method missed its check: for six elements, differences between mean shifts were 0.32 V off, where 0.25 was allowed and predicting no change gives 0.44. That supports a large change's direction, and not its size. The other quantities are unchecked. Measured with Sr alone, in other stacks: the most negative of five caps of unknown dose (Kirsch et al., Applied Physics Letters, 2008), whose shifts were 0.25 to 0.6 V in size (Sivasubramani et al., VLSI Symposium 2007). No measured shift was compared for V.", "limits": "There is no silicon channel, gate metal or fixed charge, and the layer was put at the interface by hand. The potentials have no explicit long-range electrostatics. PET-MAD's energies favour large dipoles more than r²SCAN's do, so it probably exaggerates differences between layers. The slab's free faces can set its gap. The melt's height is fixed by an assumed volume for each oxide, which the added thickness mostly repeats.", "note": "This is one small glass. Its step scatters from glass to glass by 0.6 to 1.2 V, depending on the layer, so only the mean of many is a prediction. A state's shares are as the DFT code divides it among the atoms, and another division would give other shares.", "zero_of_the_shifts": "The blank only adds HfO₂ to HfO₂, which should shift nothing, yet its vacuum step lies 0.26 ± 0.05 V from that of the stack with no layer, for an unknown cause. So the zero of these shifts is unsure by about that much, and those from the blank were mostly more negative than the measured ones.", "threshold_shift_of_all_cells_V": {"mean": -0.966, "standard_error": 0.083, "cells": 128, "mean_from_the_stack_with_no_layer": -0.702}, "r2SCAN": {"vacuum_step_hafnia_less_silica_eV": 0.082, "slab_gap_eV": 1.413, "highest_filled_state_shares": {"O": 0.96, "Si": 0.0, "Hf": 0.04, "V": 0.0, "Sr": 0.0}, "lowest_empty_state_shares": {"O": 0.25, "Si": 0.03, "Hf": 0.0, "V": 0.73, "Sr": 0.0}, "threshold_shift_V": -1.478, "largest_force_left_eV_per_angstrom": 0.096, "dopants": {"Sr": {"effective_coordination_number": 4.99, "oxygen_bond_angstrom": 2.501, "share_of_its_oxygens_on_Si": 0.42, "share_of_its_oxygens_on_Hf": 0.62}, "V": {"effective_coordination_number": 3.61, "oxygen_bond_angstrom": 1.705, "share_of_its_oxygens_on_Si": 0.5, "share_of_its_oxygens_on_Hf": 0.25}}, "Si_O_Si_bridges": 43, "oxygens_on_one_Si": 10, "O_O_bonds": 0}, "structure_from_the_learned_potentials": {"cell_angstrom": [10.5, 10.5, 29.0], "elements": "O O Si O Si O O O O O Si Si O O O O O O O Si O O Si O O O O O Si O O O O Si O Si O Si O O Si O O O Si O O O Si O Si Si Si Si Si O O O O O O O O O Si Si Si Si O Si O Si O O O Hf O O O O O O O Hf Hf O O O O O Hf Hf O O O O O O Hf Hf O O Hf O Hf O O Hf Hf O Hf Hf O O Hf O Hf O O Hf O O O O O O Hf O Hf O O Hf O O O Hf O Hf Hf O O Hf Hf O V O Sr O O O Sr O Sr O Sr O Sr Sr O O O O V", "tags": "1110110010000111110001001100101010111010100110110100000000110000011111112122121211122221112122111121111112211221122212222121222211221112112221121111111111111111111", "positions_angstrom": [[1.823, 4.042, 12.122], [10.248, 4.692, 9.543], [1.234, 0.69, 9.223], [2.556, 7.418, 8.682], [1.733, 2.745, 13.13], [7.721, 9.12, 14.251], [2.048, 0.667, 7.855], [3.734, 3.728, 5.921], [1.226, 9.647, 9.739], [0.396, 8.59, 7.638], [4.088, 7.032, 8.332], [5.14, 9.681, 6.803], [4.251, 5.845, 7.244], [1.887, 3.104, 14.686], [4.248, 0.216, 10.939], [8.816, 3.657, 12.886], [0.439, 7.224, 10.026], [10.056, 5.846, 12.041], [7.866, 5.01, 7.532], [4.957, 4.532, 6.606], [5.914, 10.472, 8.004], [8.212, 10.484, 9.322], [1.022, 4.642, 8.495], [4.654, 8.32, 7.542], [8.808, 1.969, 10.906], [6.302, 9.053, 10.21], [7.579, 8.41, 7.833], [7.849, 2.363, 8.272], [9.199, 2.139, 12.474], [9.134, 9.117, 5.761], [0.29, 2.032, 12.83], [1.551, 3.405, 7.583], [6.999, 4.09, 9.966], [1.189, 8.236, 8.986], [6.325, 10.332, 12.48], [9.802, 6.076, 10.377], [4.727, 8.258, 11.969], [7.139, 3.821, 8.352], [4.226, 3.882, 10.892], [9.204, 5.132, 5.389], [2.804, 4.664, 11.024], [6.347, 9.361, 5.727], [3.873, 10.435, 6.13], [2.27, 4.86, 9.526], [5.365, 9.681, 11.394], [7.524, 7.031, 5.646], [8.227, 5.999, 14.051], [2.989, 1.786, 12.763], [2.306, 0.413, 6.271], [2.002, 1.434, 10.428], [7.704, 5.474, 5.984], [7.001, 9.549, 8.827], [0.225, 5.644, 5.777], [2.143, 3.384, 6.042], [7.676, 8.526, 6.208], [5.615, 3.677, 7.823], [6.231, 4.824, 5.577], [2.024, 1.841, 5.538], [4.886, 6.71, 9.694], [10.318, 1.396, 8.892], [0.423, 7.21, 5.321], [0.58, 5.734, 7.371], [1.295, 9.807, 5.606], [1.266, 4.502, 5.212], [0.193, 8.676, 6.046], [4.682, 6.792, 11.292], [9.375, 5.082, 13.33], [8.774, 1.494, 9.352], [8.353, 6.635, 10.266], [7.202, 0.075, 13.869], [6.254, 3.143, 12.469], [2.796, 0.614, 11.63], [9.298, 6.966, 21.953], [2.222, 2.172, 17.222], [7.548, 9.719, 23.726], [5.801, 8.43, 23.347], [3.96, 0.712, 20.167], [2.303, 4.447, 21.763], [3.709, 3.316, 19.444], [4.052, 2.037, 23.785], [7.51, 0.342, 20.16], [5.741, 5.309, 18.097], [9.707, 5.01, 17.959], [9.305, 3.188, 23.351], [0.55, 0.603, 22.252], [5.806, 4.438, 21.766], [0.554, 2.037, 23.78], [6.32, 0.607, 15.105], [0.77, 0.49, 20.075], [5.472, 0.08, 17.638], [9.299, 8.431, 23.345], [10.498, 6.899, 18.255], [4.046, 9.721, 23.721], [7.55, 7.279, 23.773], [9.349, 2.242, 18.913], [4.071, 8.629, 19.725], [4.142, 5.77, 20.155], [6.67, 8.404, 19.058], [7.55, 5.848, 22.247], [6.714, 1.746, 16.894], [8.335, 0.322, 17.419], [0.804, 6.783, 16.334], [5.211, 7.135, 18.945], [2.404, 10.292, 18.177], [2.351, 4.88, 19.527], [4.047, 7.281, 23.773], [4.05, 4.476, 23.718], [2.026, 9.114, 19.605], [9.236, 0.253, 19.184], [0.546, 9.722, 23.717], [4.049, 5.85, 22.247], [5.751, 4.035, 19.602], [10.41, 5.073, 14.595], [7.554, 2.034, 23.788], [4.051, 0.603, 22.259], [0.552, 4.477, 23.714], [3.199, 3.629, 16.165], [5.804, 9.689, 21.768], [2.301, 6.969, 21.949], [5.805, 3.185, 23.353], [2.303, 1.717, 21.964], [4.74, 7.623, 17.096], [5.8, 6.963, 21.956], [1.078, 3.3, 19.609], [2.298, 9.693, 21.763], [9.303, 4.442, 21.763], [2.303, 3.188, 23.349], [5.803, 1.714, 21.971], [2.996, 6.895, 16.443], [7.606, 4.954, 20.081], [9.301, 1.717, 21.967], [7.552, 0.6, 22.26], [2.036, 7.277, 18.551], [8.85, 7.199, 16.643], [3.811, 5.431, 15.346], [2.299, 8.433, 23.342], [0.444, 5.798, 20.061], [5.63, 10.154, 19.552], [0.549, 5.852, 22.241], [7.555, 4.475, 23.721], [9.294, 9.692, 21.766], [9.468, 4.06, 19.667], [2.368, 1.724, 19.186], [0.551, 7.281, 23.769], [5.903, 4.165, 11.323], [5.834, 5.871, 11.994], [10.18, 3.059, 16.477], [7.849, 3.121, 16.137], [10.32, 8.771, 18.973], [2.8, 8.361, 15.21], [7.88, 7.734, 12.327], [3.209, 6.163, 11.625], [3.592, 0.049, 16.075], [6.404, 2.44, 18.764], [6.392, 4.952, 15.729], [4.964, 2.805, 16.213], [1.854, 7.813, 13.087], [7.061, 8.916, 16.579], [2.131, 9.879, 12.312], [2.447, 4.954, 17.518], [10.155, 7.913, 14.204], [8.412, 1.086, 13.398], [9.858, 6.76, 15.315]]}, "structure_after_r2SCAN": {"cell_angstrom": [10.5, 10.5, 29.0], "elements": "O O Si O Si O O O O O Si Si O O O O O O O Si O O Si O O O O O Si O O O O Si O Si O Si O O Si O O O Si O O O Si O Si Si Si Si Si O O O O O O O O O Si Si Si Si O Si O Si O O O Hf O O O O O O O Hf Hf O O O O O Hf Hf O O O O O O Hf Hf O O Hf O Hf O O Hf Hf O Hf Hf O O Hf O Hf O O Hf O O O O O O Hf O Hf O O Hf O O O Hf O Hf Hf O O Hf Hf O V O Sr O O O Sr O Sr O Sr O Sr Sr O O O O V", "tags": "1110110010000111110001001100101010111010100110110100000000110000011111112122121211122221112122111121111112211221122212222121222211221112112221121111111111111111111", "positions_angstrom": [[1.817, 4.057, 12.037], [10.247, 4.658, 9.52], [1.199, 0.685, 9.195], [2.556, 7.418, 8.682], [1.779, 2.782, 13.071], [7.578, 9.162, 14.063], [2.048, 0.667, 7.855], [3.734, 3.728, 5.921], [1.195, 9.65, 9.734], [0.396, 8.59, 7.638], [4.088, 7.032, 8.332], [5.14, 9.681, 6.803], [4.251, 5.845, 7.244], [1.996, 3.214, 14.59], [4.144, 0.168, 10.788], [8.846, 3.664, 12.857], [0.435, 7.203, 9.989], [10.023, 5.841, 11.963], [7.866, 5.01, 7.532], [4.957, 4.532, 6.606], [5.914, 10.472, 8.004], [8.201, 10.489, 9.339], [1.022, 4.642, 8.495], [4.654, 8.32, 7.542], [8.901, 2.016, 10.849], [6.301, 9.067, 10.211], [7.579, 8.41, 7.833], [7.849, 2.363, 8.272], [9.254, 2.161, 12.431], [9.134, 9.117, 5.761], [0.332, 2.053, 12.839], [1.551, 3.405, 7.583], [7.013, 4.103, 9.962], [1.189, 8.236, 8.986], [6.164, 10.548, 12.401], [9.787, 6.058, 10.316], [4.709, 8.3, 11.95], [7.139, 3.821, 8.352], [4.255, 3.931, 10.878], [9.204, 5.132, 5.389], [2.825, 4.705, 10.989], [6.347, 9.361, 5.727], [3.873, 10.435, 6.13], [2.286, 4.894, 9.492], [5.31, 9.726, 11.342], [7.524, 7.031, 5.646], [8.23, 6.04, 13.954], [3.02, 1.81, 12.672], [2.306, 0.413, 6.271], [1.929, 1.47, 10.39], [7.704, 5.474, 5.984], [7.001, 9.549, 8.827], [0.225, 5.644, 5.777], [2.143, 3.384, 6.042], [7.676, 8.526, 6.208], [5.615, 3.677, 7.823], [6.231, 4.824, 5.577], [2.024, 1.841, 5.538], [4.898, 6.731, 9.687], [10.292, 1.355, 8.783], [0.423, 7.21, 5.321], [0.58, 5.734, 7.371], [1.295, 9.807, 5.606], [1.266, 4.502, 5.212], [0.193, 8.676, 6.046], [4.693, 6.829, 11.286], [9.375, 5.106, 13.286], [8.782, 1.494, 9.326], [8.35, 6.634, 10.148], [7.146, 0.158, 13.733], [6.27, 3.229, 12.508], [2.754, 0.632, 11.561], [9.456, 7.149, 21.8], [2.342, 2.362, 17.108], [7.706, 9.902, 23.574], [5.959, 8.613, 23.194], [4.097, 0.858, 20.016], [2.461, 4.629, 21.61], [3.859, 3.483, 19.298], [4.21, 2.219, 23.632], [7.659, 0.53, 20.001], [5.868, 5.469, 17.94], [9.884, 5.181, 17.798], [9.462, 3.37, 23.198], [0.708, 0.785, 22.099], [5.964, 4.621, 21.613], [0.712, 2.219, 23.627], [6.38, 0.744, 15.01], [0.929, 0.658, 19.92], [5.632, 0.245, 17.524], [9.457, 8.614, 23.192], [10.668, 7.085, 18.121], [4.204, 9.903, 23.568], [7.708, 7.461, 23.62], [9.501, 2.42, 18.773], [4.229, 8.786, 19.566], [4.295, 5.945, 20.0], [6.835, 8.557, 18.928], [7.708, 6.03, 22.094], [6.853, 1.902, 16.774], [8.497, 0.485, 17.271], [0.935, 6.948, 16.139], [5.378, 7.296, 18.803], [2.564, 10.474, 18.026], [2.507, 5.034, 19.408], [4.205, 7.463, 23.62], [4.208, 4.658, 23.566], [2.205, 9.308, 19.462], [9.387, 0.421, 19.044], [0.704, 9.904, 23.564], [4.206, 6.032, 22.094], [5.902, 4.216, 19.463], [10.447, 5.146, 14.515], [7.712, 2.217, 23.635], [4.209, 0.785, 22.106], [0.71, 4.66, 23.561], [3.323, 3.795, 16.049], [5.962, 9.872, 21.615], [2.459, 7.152, 21.796], [5.962, 3.367, 23.2], [2.461, 1.899, 21.812], [4.909, 7.79, 16.949], [5.958, 7.146, 21.804], [1.225, 3.475, 19.482], [2.456, 9.875, 21.61], [9.46, 4.624, 21.61], [2.461, 3.371, 23.196], [5.961, 1.896, 21.818], [3.158, 7.064, 16.334], [7.758, 5.136, 19.912], [9.459, 1.9, 21.814], [7.71, 0.782, 22.107], [2.189, 7.489, 18.358], [8.973, 7.35, 16.526], [3.9, 5.591, 15.18], [2.457, 8.615, 23.189], [0.602, 5.994, 19.898], [5.785, 10.298, 19.431], [0.707, 6.034, 22.088], [7.713, 4.658, 23.568], [9.452, 9.875, 21.613], [9.618, 4.242, 19.513], [2.514, 1.898, 19.06], [0.709, 7.464, 23.616], [5.924, 4.209, 11.326], [5.851, 5.91, 11.972], [10.314, 3.166, 16.384], [7.984, 3.25, 15.964], [10.457, 8.946, 18.81], [2.932, 8.537, 15.118], [8.053, 7.78, 12.247], [3.216, 6.199, 11.598], [3.756, 0.214, 15.944], [6.555, 2.64, 18.61], [6.489, 5.076, 15.591], [5.082, 2.969, 16.091], [1.928, 7.866, 13.11], [7.191, 9.068, 16.465], [2.068, 9.928, 12.269], [2.603, 5.146, 17.391], [10.141, 7.968, 14.026], [8.434, 1.058, 13.251], [9.955, 6.854, 15.219]]}, "run_times": ["melt and quench of 2 cells with the learned potential PET-MAD, 64 runs (163 atoms): 2,560 to 5,248 s each on 4 vCPUs (AMD EPYC, Intel Xeon).", "r²SCAN relaxation, 128 runs (163 atoms): 107 to 1,574 s each on 16 vCPUs (AMD EPYC, Intel Xeon).", "HSE06 single point, 4 runs (163 atoms): 439 to 1,027 s each on 16 vCPUs (AMD EPYC, Intel Xeon)."]}